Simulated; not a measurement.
{"formula": "TaSb3O8", "space_group": "Pc", "property": "spin–orbit splittings at the band edges", "method": {"name": "r²SCAN with spin–orbit coupling", "program": "dft", "known_error": "In our tests on 11 semiconductors with no atom heavier than tellurium, r²SCAN's split-off energies were typically 5% under the measured ones (in Carrier and Wei, arXiv:cond-mat/0403409), while its gaps are usually too narrow, and its spin splittings have had only one test against measurement (Sakano et al., arXiv:1205.3005)."}, "notes": ["The bands, and so the gap, were made self-consistent with spin–orbit coupling, with no atom moved.", "Coordinates of k are in the reciprocal axes of the conventional cell.", "The remaining notes are on the crystal's structure and ground state.", "The gap in r²SCAN is typically 20 to 30% too narrow, by our tests."], "values": {"r²SCAN_gap_without_the_coupling_eV": 2.8, "r²SCAN_gap_with_the_coupling_eV": 2.79, "valence_top_at": "near k = (0.17, 0, 0.17)", "conduction_bottom_at": "zone-boundary point k = (0.5, 0.5, 0)", "valence_spin_splitting_meV": 2, "conduction_spin_splitting_meV": 0, "conduction_spin_splitting_coefficient_α_eV_Å": 0.08}, "structure": {"cell": {"a": 4.896, "b": 5.506, "c": 12.825, "beta": 112.31}, "sites": [["Ta", "2a", 0, 0.1194, 0], ["Sb", "2a", 0.2938, 0.2239, 0.7512], ["Sb", "2a", 0.5074, 0.381, 0.5032], ["Sb", "2a", 0.7044, 0.2715, 0.2521], ["O", "2a", 0.1712, 0.3921, 0.9554], ["O", "2a", 0.2373, 0.1096, 0.4521], ["O", "2a", 0.3241, 0.0977, 0.1602], ["O", "2a", 0.4965, 0.4011, 0.6617], ["O", "2a", 0.5094, 0.4302, 0.3482], ["O", "2a", 0.6852, 0.0706, 0.8498], ["O", "2a", 0.7634, 0.3321, 0.0568], ["O", "2a", 0.8492, 0.1673, 0.5596]], "relaxed_in": "r²SCAN", "starting_structure": "a calculated one from the Materials Project"}, "ground_state": {"method": "r²SCAN", "program": "dft", "energy_above_hull_meV_per_atom": 0, "magnetic_order": "none"}, "notes_on_the_results": {"notes": ["Without the coupling, neither edge is a threefold level that lies clear of the other bands, so no split-off energy is given.", "Spins at the valence edge: the band's two branches lie 2.2 meV apart. The edge is a valley away from the k-points at which time reversal makes them meet, so it has no linear coefficient.", "Spins at the conduction edge: the band's two branches lie within 1 meV of each other. Near the zone-boundary point k = (0.5, 0.5, 0) they part by 2αk, with a linear coefficient α of 0.08 eV Å roughly along [1 0 1], under 0.05 along [0 1 0], and next to nothing at right angles to both. The spins mix Rashba's pattern with Dresselhaus's. Their component along any one axis makes up at most 78% of their squared length, with each direction of k weighted by its splitting squared. Rashba's pattern makes up 76% of the spins' squared length, with the same weights.", "The remaining notes are on the crystal's structure and ground state.", "An estimate puts this formula's other structure higher. It rests on a stored DFT result in the DFT code's r²SCAN+D4, shifted by a fit to the scale of the DFT code's r²SCAN. Only the shift depends on a structure that a learned potential relaxed."]}, "run_times": {"this_property": ["r²SCAN+SOC single point with band energies (24 atoms, 32 k-points, with a search for the band edges over many further k-points): 2.1 min on 16 vCPUs (AMD EPYC)."]}}